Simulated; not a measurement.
{"formula": "PbNiMo2O8", "space_group": "P-3m1", "property": "relaxed structure and formation energy", "method": {"name": "r²SCAN+U (U = 2.4 eV on Ni and 2.7 eV on Mo)", "program": "dft", "known_error": "On oxides and halides with a U in our tests, it missed measured formation enthalpies by 0.03 eV per atom and volumes by 1% on average. Its competing phases and elements may have used any of our builds. Put on one zero, their energies agreed within 0.13 meV per atom in nine of ten, but about one magnetic run in fifty ended in another state."}, "notes": ["A learned potential took the relaxation's first steps, and DFT finished it. No distortion of lower symmetry was looked for, except any that an order of spins or orbitals brings, so the crystal may be unstable against one.", "The values with spin–orbit coupling rest on a further run, with no atom moved and the spins started along c. All the others leave it out. In our tests on four compounds of Pb, formation energies lay 0.12 eV per atom below measured enthalpies on average without the coupling, and 0.03 below with it.", "The hull is built from a list of measured and predicted phases of these elements, in the same method. Most of those were relaxed by a learned potential and then loosely by DFT, which in a few left the potential's cell as it was.", "The energies of the metals with a U, and of O₂, F₂ and Cl₂, each have a shift that is fitted to measured formation enthalpies.", "A label such as O1 counts that element's sites, in the structure's order.", "The formation energy is relative to fcc Pb, Ni's fitted energy, Mo's fitted energy and O₂'s fitted energy.", "Our list of phases has no other structure of this formula, so none was compared.", "In our tests on oxides of divalent Mn or Ni, the gap in r²SCAN with a U was mostly too narrow, by up to 1.8 eV.", "With spin–orbit coupling a gap in r²SCAN+U is usually too narrow, so it needn't be nearer the real one than the gap without.", "r²SCAN+U can choose the wrong magnetic order, or give one to a crystal that really has none."], "caution": "Some of these results are doubtful; see the notes after them.", "values": {"formation_energy_eV_per_atom": -1.759, "energy_above_hull_meV_per_atom": 53, "band_gap_eV": 3.71, "gap_is_direct": false, "least_direct_gap_eV": 3.77, "density_g_per_cm3": 5.17, "volume_Å3_per_atom": 15.68, "magnetic_order": "ferromagnetic", "kind_of_order_is_decided_in_this_method": false, "net_moment_μB_per_formula_unit": 2.0, "formation_energy_with_spin_orbit_eV_per_atom": -1.728, "band_gap_with_spin_orbit_eV": 3.31, "dimensions_of_bonding": 3, "is_polar": false, "nearest_neighbours_Å": {"Mo–O": 1.74, "Ni–O": 2.04, "Pb–O": 2.61}, "neighbours": {"Pb": "6 O at 2.61 Å", "Ni": "6 O at 2.04 Å [NiO₆ octahedron, angles 86 to 94°]", "Mo": "4 O (1 at 1.74 and 3 at 1.78 Å) [MoO₄ tetrahedron]", "O1": "1 Mo at 1.74 Å", "O2": "1 Mo at 1.78 Å, 1 Ni at 2.04 Å (Mo–O–Ni 159°) and 1 Pb at 2.61 Å"}, "shortest_distances_of_other_pairs_Å": {"Pb–Ni": 3.32, "Pb–Mo": 3.65, "Ni–Mo": 3.75}, "lowest_mixture_of_other_formulas": [{"formula": "NiMoO4", "space_group": "P2/c", "share_of_atoms": 0.5, "formation_energy_eV_per_atom": -1.743, "structure_is_from": "the Materials Project"}, {"formula": "PbMoO4", "space_group": "I4_1/a", "share_of_atoms": 0.5, "formation_energy_eV_per_atom": -1.881, "structure_is_from": "the Materials Project"}], "energy_above_that_mixture_meV_per_atom": 53}, "structure": {"cell": {"a": 5.724, "c": 6.632}, "sites": [["Pb", "1a", 0, 0, 0], ["Ni", "1b", 0, 0, 0.5], ["Mo", "2d", "1/3", "2/3", 0.2326], ["O", "2d", "1/3", "2/3", 0.9709], ["O", "6i", 0.1616, 0.8384, 0.3105]], "relaxed_in": "r²SCAN+U (U = 2.4 eV on Ni and 2.7 eV on Mo)", "before_relaxation": {"source": "a calculated one from the Alexandria database", "space_group": "P-3m1", "cell": {"a": 5.816, "c": 6.699}, "sites": [["Pb", "1a", 0, 0, 0], ["Ni", "1b", 0, 0, 0.5], ["Mo", "2d", "1/3", "2/3", 0.232], ["O", "2d", "1/3", "2/3", 0.9694], ["O", "6i", 0.1609, 0.8391, 0.3087]]}}, "notes_on_the_results": {"notes": ["Through its 6 O, Pb shares faces with 2 Ni, and corners with 6 Mo. Through its 6 O, Ni shares faces with 2 Pb, and corners with 6 Mo. Through its 4 O, Mo shares corners with 3 Pb and 3 Ni.", "The magnetic order is undecided, since the lowest states are too close to rank with confidence.", "The gap depends on the order: in r²SCAN+U and on the same k-points, another state, with opposed spins and no net moment, has a gap that is 0.09 eV wider.", "Occupations of the d shells' natural orbitals, out of 1 for each spin, with U = 2.7 eV on Mo and 2.4 eV on Ni: Ni, majority 1.00 × 2, 0.99 × 3 and minority 0.99 × 3, 0.13 × 2; Mo, 0.40 × 5 in both spins.", "The band gap is indirect, from Γ to A. Both edges of the gap belong to the minority spin. The least direct gap within one spin lies at a point near k = (0, 0, 0.19). Here k is in the reciprocal axes of the conventional cell."]}, "run_times": {"relaxation_and_ground_state": ["The learned potential PET-OMat, first guess at the structure, which DFT may not use (12 atoms): 11 s on 4 vCPUs (AMD EPYC).", "r²SCAN+U single point, 3 runs (spin-polarised): from 11 s (12 atoms, 4×4×4 k-mesh, light settings) to 31 s (24 atoms, 32 k-points, light settings) on 4 vCPUs (Intel Xeon), summing to 55 s.", "r²SCAN+U single point, 3 runs (spin-polarised, light settings): from 16 s (24 atoms, 32 k-points) to 21 s (48 atoms, 16 k-points) on 16 vCPUs (Intel Xeon), summing to 53 s.", "r²SCAN+U relaxation, 3 runs (spin-polarised): from 11 s (12 atoms, 4×4×4 k-mesh, 7 steps) to 24 s (24 atoms, 144 k-points, 2 steps) on 16 vCPUs (Intel Xeon), summing to 51 s.", "r²SCAN+U single point (12 atoms, 4×4×4 k-mesh, light settings): 11 s on 4 vCPUs (Intel Xeon).", "r²SCAN+U single point with band energies, 2 runs (12 atoms, 288 k-points, spin-polarised): 7 s (bands at 26 k-points) and 11 s (bands at 75 k-points) on 16 vCPUs.", "r²SCAN+U single point with band energies (12 atoms, 36 k-points, bands at 11 k-points, spin-polarised): 16 s on 4 vCPUs (Intel Xeon).", "r²SCAN+U+SOC single point with band energies, 2 runs (12 atoms, 36 k-points): 13 s (with a search for the band edges over many further k-points) and 18 s (bands at 11 k-points) on 16 vCPUs (Intel Xeon).", "Together these used 47 vCPU-minutes."]}}